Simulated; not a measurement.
{"formula": "ZnHfN2", "space_group": "P3m1", "property": "lattice thermal conductivity", "of": {"temperature_K": 300}, "method": {"name": "the phonons' Boltzmann equation with three-phonon, four-phonon and isotope scattering, and wave-like tunnelling between branches, on forces from r²SCAN", "program": "The DFT code, phono3py 4.13 and FourPhonon 1.3, with our own scripts for the force constants", "known_error": "In our test of r²SCAN near 300 K on 44 crystals that are bonded in three dimensions, it lay typically 13% above single crystals' measured values and 50% above polycrystals', and one in ten was off by a factor of 2."}, "notes": ["The crystal is taken as perfectly ordered, and any mixing of its elements on one kind of site, as in a solid solution, would usually lower the conductivity, and greatly if their masses differ widely.", "The conductivity is a mean over directions, for the perfect lattice as it is at 0 K, whether or not that survives to this temperature.", "The force constants were fitted to the forces in 150 randomly displaced supercells, with Born charges found by perturbation theory with r²SCAN.", "The strongest bonds set the cubic forces' share, which says little of a loosely held atom.", "The carriers' medians are weighted by the heat that each mode carries, and that of the free path needn't be the product of the other two. These medians follow whichever modes still carry the heat, so more scattering can raise them.", "Branches are counted from the lowest at each wavevector.", "The phonons' mesh has 3,971 wavevectors, and a listed mode's share of the heat is that of all its equivalent wavevectors together. The modes nearest Γ also stand for the longer waves that the mesh misses, so their shares, and those of the lowest frequencies, depend on the mesh.", "Tunnelling between branches is in the conductivity, and is left out of the shares of the heat and of the medians.", "The grains' walls are taken to scatter every phonon. The values by axis within one grain have the bulk crystal's tunnelling.", "Wavevectors q are in the reciprocal axes of the conventional cell.", "The values leave out spin–orbit coupling.", "The remaining notes are on the crystal's structure and ground state.", "The gap in r²SCAN is typically 20 to 30% too narrow, by our tests."], "caution": "The crystal's structure or ground state is in some doubt; see the notes after the results.", "structure": {"cell": {"a": 3.246, "c": 5.281}, "sites": [["Zn", "1a", 0, 0, 0], ["Hf", "1b", "1/3", "2/3", 0.4493], ["N", "1a", 0, 0, 0.6345], ["N", "1c", "2/3", "1/3", 0.1946]], "relaxed_in": "r²SCAN", "starting_structure": "a calculated one from the Materials Project"}, "values": {"conductivity_W_per_m_K": 8.6, "conductivity_by_axis_W_per_m_K": {"a": 9.5, "b": 9.5, "c": 7.0}, "isotopically_pure_conductivity_W_per_m_K": 8.7, "conductivity_in_100_nm_grains_W_per_m_K": 5.7, "conductivity_by_axis_within_one_100_nm_grain_W_per_m_K": {"a": 6.8, "b": 6.8, "c": 3.3}, "frequency_below_which_heat_is_carried_in_100_nm_grains_cm-1": {"50%": 98, "90%": 191}, "percent_of_heat_by_the_lowest_three_branches_in_100_nm_grains": 59, "lattice_thermal_diffusivity_mm2_per_s": 3.2, "isochoric_heat_capacity_MJ_per_m3_K": 2.69, "heat_carriers": {"median_free_path_nm": 32, "median_speed_km_per_s": 3.1, "median_lifetime_ps": 10, "percent_of_heat_capacity_that_carries_half_the_heat": 1.2}, "frequency_below_which_heat_is_carried_cm-1": {"50%": 70, "90%": 167}, "percent_of_heat_by_frequency_cm-1": {"0 to 25": 11, "25 to 50": 25, "50 to 75": 19, "75 to 100": 9, "100 to 125": 9, "125 to 150": 12, "150 to 175": 6, "175 to 200": 3, "200 to 225": 1, "225 to 250": 1, "over 250": 5}, "percent_of_heat_by_branch": {"1": 22, "2": 29, "3": 20, "4": 8, "5": 16, "6": 1, "7 to 12": 4}, "modes_that_carry_the_most_heat": [{"branch": 3, "at": "q = (0, 0, 1/11)", "equivalent_wavevectors": 2, "frequency_cm-1": 36, "speed_km_per_s": 6.2, "lifetime_ps": 100, "percent_of_heat": 3.7}, {"branch": 1, "at": "q = (1/19, 0, 0)", "equivalent_wavevectors": 6, "frequency_cm-1": 17, "speed_km_per_s": 2.8, "lifetime_ps": 140, "percent_of_heat": 3.3}, {"branch": 3, "at": "q = (0, 1/19, 1/11)", "equivalent_wavevectors": 6, "frequency_cm-1": 46, "speed_km_per_s": 5.2, "lifetime_ps": 39, "percent_of_heat": 2.6}, {"branch": 1, "at": "q = (0, 0, 1/11)", "equivalent_wavevectors": 2, "frequency_cm-1": 13, "speed_km_per_s": 2.2, "lifetime_ps": 440, "percent_of_heat": 2.0}, {"branch": 2, "at": "q = (0, 0, 1/11)", "equivalent_wavevectors": 2, "frequency_cm-1": 13, "speed_km_per_s": 2.2, "lifetime_ps": 440, "percent_of_heat": 2.0}, {"branch": 3, "at": "q = (1/19, 0, 0)", "equivalent_wavevectors": 6, "frequency_cm-1": 39, "speed_km_per_s": 6.2, "lifetime_ps": 18, "percent_of_heat": 1.9}, {"branch": 3, "at": "q = (1/19, 0, 1/11)", "equivalent_wavevectors": 6, "frequency_cm-1": 47, "speed_km_per_s": 5.5, "lifetime_ps": 22, "percent_of_heat": 1.6}, {"branch": 2, "at": "q = (1/19, 0, 1/11)", "equivalent_wavevectors": 6, "frequency_cm-1": 32, "speed_km_per_s": 3.8, "lifetime_ps": 47, "percent_of_heat": 1.6}], "heat_capacity_weighted_anharmonic_linewidth_percent_of_frequency": 3.3, "cubic_forces_at_classical_thermal_displacements_percent_of_harmonic": 15, "four_phonon_percent_of_heat_carrying_phonons_scattering": 9, "tunnelling_percent_of_conductivity": 2}, "ground_state": {"method": "r²SCAN", "program": "dft", "energy_above_hull_meV_per_atom": 0, "magnetic_order": "none"}, "notes_on_the_results": {"notes": ["The conductivity would be 10% higher without four-phonon scattering, and 3% lower in the relaxation-time approximation.", "Our own correction for the longest sound waves, which phono3py's mesh samples poorly, gives 10% of the conductivity.", "Tunnelling isn't calculated again for the mean values without four-phonon scattering, with one isotope of each element and in grains, but is held at 0.21 W/(m K).", "By the fitted force constants, the lowest optical mode at Γ is 89 cm⁻¹, moving the atoms mostly perpendicular to c, with 70% of its kinetic energy on Zn and 28% on Hf; and the lowest mode of the waves that double the cell, at A, is 46 cm⁻¹, moving the atoms mostly perpendicular to c, with 81% of its kinetic energy on Hf and 13% on Zn.", "A separate calculation of its harmonic spectrum, by frozen waves, found no imaginary mode at its own wavevectors.", "The remaining notes are on the crystal's structure and ground state.", "Learned potentials relaxed some other structures of this formula and put them higher, and DFT didn't calculate them, so one may still be lower."]}, "run_times": {"this_property": ["Drawing of randomly displaced supercells: 1 s on 4 vCPUs (AMD EPYC).", "r²SCAN single point, 154 runs: from 5 s (16 atoms, 2×2×2 k-mesh) to 27 s (32 atoms, 18 k-points) on 4 vCPUs (AMD EPYC), summing to 29 min.", "r²SCAN DFPT permittivity and Born charges with their ground state (4 atoms, 375 k-points, further k-points of its own for the field's response): 14 s on 4 vCPUs (AMD EPYC).", "phono3py and FourPhonon, phonon Boltzmann transport with three-phonon scattering and randomly sampled four-phonon processes, after a fit of force constants to given forces (4 atoms, 3,971 three-phonon q-points): 4.8 min on 16 vCPUs (AMD EPYC).", "Together these used 3.3 vCPU-hours."]}}